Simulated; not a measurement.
{"formula": "C6H14N4O6", "space_group": "P2_1/c", "property": "band gap", "method": {"name": "HSE06, without phonons or spin–orbit coupling, but for the values that name the coupling", "program": "dft", "known_error": "In our tests on crystals of molecules or rare-gas atoms, HSE06's gap was 2 to 4.6 eV narrower than our G₀W₀'s and 3.8 narrower than one measured band gap, though 0.3 above one edge of absorption."}, "notes": ["Coordinates of k are in the reciprocal axes of the conventional cell."], "values": {"band_gap_eV": 4.71, "gap_type": "direct", "valence_top_at": "zone-boundary point k = (0.5, 0, 0)", "conduction_bottom_at": "zone-boundary point k = (0.5, 0, 0)", "least_direct_gap_eV": 4.71, "band_gap_with_spin_orbit_eV": 4.71}, "structure": {"cell": {"a": 4.914, "b": 10.496, "c": 10.011, "beta": 106.05}, "sites": [["C", "4e", 0.0641, 0.1584, 0.2352], ["C", "4e", 0.3395, 0.0895, 0.0787], ["C", "4e", 0.4027, 0.5359, 0.0353], ["H", "4e", 0.0661, 0.6569, 0.7468], ["H", "4e", 0.1448, 0.5092, 0.1545], ["H", "4e", 0.168, 0.7293, 0.1432], ["H", "4e", 0.2304, 0.2219, 0.6182], ["H", "4e", 0.1933, 0.0518, -0.016], ["H", "4e", 0.4165, 0.0114, 0.1508], ["H", "4e", 0.5165, 0.1338, 0.051], ["O", "4e", 0.0457, 0.0433, 0.2721], ["O", "4e", 0.2825, 0.0396, 0.6053], ["O", "4e", 0.3703, 0.651, 0.0242], ["N", "4e", 0.0543, 0.747, 0.7102], ["N", "4e", 0.2073, 0.1859, 0.1432]], "relaxed_in": "r²SCAN+rVV10", "starting_structure": "a measured one from the Crystallography Open Database"}, "ground_state": {"method": "r²SCAN+rVV10", "program": "dft", "energy_above_hull_meV_per_atom": 110, "band_gap_eV": 3.55, "magnetic_order": "none"}, "notes_on_the_results": {"notes": ["The conduction bands are as low at a point near k = (0.4, 0, −0.72), to within 0.01 eV.", "Spin–orbit coupling doesn't change the gap in r²SCAN on this structure, and so is taken not to change HSE06's.", "The remaining notes are on the crystal's structure and ground state.", "Its volume ends 10% smaller than in the measured structure from which it began. The calculation leaves out thermal and zero-point expansion.", "Another structure of this formula, a measured one (COD 2101616) in space group P2_1/c too, made of separate CH₄ON₂ and C₄H₆O₄ groups, lies 39 meV per atom below the crystal."]}, "run_times": {"this_property": ["HSE06 single point with band energies (60 atoms, 12 k-points, bands at 7 k-points): 52 s on 16 vCPUs (Intel Xeon).", "r²SCAN single point, 2 runs (60 atoms): 8 s (24 k-points) and 13 s (72 k-points) on 16 vCPUs (AMD EPYC).", "r²SCAN single point with band energies, 3 runs (60 atoms, 24 k-points): from 9 s (bands at 11 k-points) to 24 s (bands at 74 k-points) on 16 vCPUs (AMD EPYC), summing to 45 s.", "r²SCAN+SOC single point with band energies (60 atoms, 24 k-points, with a search for the band edges over many further k-points): 26 s on 16 vCPUs (AMD EPYC).", "Together these used 38 vCPU-minutes.", "Of these, the runs added for a study of the band edges with spin–orbit coupling (methods run: r²SCAN, r²SCAN+SOC) used 25 vCPU-minutes.", "A calculation may also rest on runs that weren't added for it."]}}